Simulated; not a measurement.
{"formula": "C18H12", "space_group": "C2/c", "property": "band gap", "method": {"name": "HSE06, without phonons or spin–orbit coupling, but for the values that name the coupling", "program": "dft", "known_error": ""}, "notes": ["Coordinates of k are in the reciprocal axes of the conventional cell."], "structure": {"cell": {"a": 22.443, "b": 6.071, "c": 8.125, "beta": 97.29}, "sites": [["C", "8f", 0.0502, 0.1893, 0.0891], ["C", "8f", 0.0769, 0.3573, 0.0118], ["C", "8f", 0.0846, 0.0078, 0.1518], ["C", "8f", 0.1386, 0.3494, 0.9941], ["C", "8f", 0.145, -0.0038, 0.136], ["C", "8f", 0.1661, 0.4772, 0.4144], ["C", "8f", 0.1738, 0.1656, 0.0569], ["C", "8f", 0.2258, 0.4822, 0.399], ["C", "8f", 0.237, 0.1611, 0.0391], ["H", "8f", 0.0026, 0.1945, 0.101], ["H", "8f", 0.0511, 0.4989, 0.9619], ["H", "8f", 0.0638, 0.1245, 0.7138], ["H", "8f", 0.1388, 0.3387, 0.3662], ["H", "8f", 0.17, 0.1464, 0.6858], ["H", "8f", 0.2451, 0.346, 0.3382]], "relaxed_in": "r²SCAN+rVV10", "starting_structure": "a measured one from the Crystallography Open Database"}, "values": {"band_gap_eV": 3.1, "gap_type": "indirect", "valence_top_at": "zone-boundary point k = (1, 0, 0)", "conduction_bottom_at": "Γ", "least_direct_gap_eV": 3.18, "least_direct_gap_at": "Γ", "band_gap_with_spin_orbit_eV": 3.1}, "measured": ["Measured: optical gap 3.3 eV (20 K, transmission EELS)."], "ground_state": {"method": "r²SCAN+rVV10", "program": "dft", "energy_above_hull_meV_per_atom": 136, "band_gap_eV": 2.53, "magnetic_order": "none"}, "notes_on_the_results": {"notes": ["At their nearest, the two edges' k-points lie 0.28 Å⁻¹ apart.", "Spin–orbit coupling doesn't change the gap in r²SCAN on this structure, and so is taken not to change HSE06's."]}, "run_times": {"this_property": ["HSE06 single point with band energies (60 atoms, 25 k-points, bands at 5 k-points): 41 s on 32 vCPUs (Intel Xeon).", "r²SCAN single point, 2 runs (60 atoms): 6 s (80 k-points) and 9 s (25 k-points) on 16 vCPUs.", "r²SCAN single point with band energies, 2 runs (60 atoms, 25 k-points): 5 s (bands at 21 k-points) and 33 s (bands at 74 k-points) on 16 vCPUs.", "r²SCAN+SOC single point with band energies (60 atoms, 25 k-points, with a search for the band edges over many further k-points): 12 s on 16 vCPUs (AMD EPYC).", "Together these used 39 vCPU-minutes.", "Of these, the runs added for a study of the band edges with spin–orbit coupling (methods run: r²SCAN, r²SCAN+SOC) used 17 vCPU-minutes.", "A calculation may also rest on runs that weren't added for it."]}}